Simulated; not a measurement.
{"material": "amorphous SiO₂/largely crystalline HfO₂ with an oxide layer of 50% In and 50% Na", "family": "dipole layers between amorphous silica and largely crystalline hafnia", "design": {"dopant": "Na", "codopant": "In", "share": 50}, "added_cations_1e14_per_cm2": {"In": 3.63, "Na": 3.63}, "method": "Learned potentials made this structure. NEP89 quenched the two films, and PET-MAD relaxed them, and then, with every mass set to 25 u, melted the middle of the stack at 5000 K, held it at 3200 K for 4.5 ps, cooled it to 1400 K in 9 ps and then to 100 K, and relaxed it. r²SCAN at 500 eV (PAW, Γ point, dipole correction) then relaxed it for up to 12 steps, towards 0.12 eV/Å. Atoms tagged 0 stayed where the potentials put them, and those tagged 2 moved as one body. The undoped stacks' and crystalline oxides' values were calculated beforehand in the DFT code, with the same PAW files. A threshold shift is the vacuum step of a blank, which is the same stack with a layer of HfO₂, less this stack's.", "check_against_measurements": "This method missed its check: for six elements, differences between mean shifts were 0.32 V off, where 0.25 was allowed and predicting no change gives 0.44. That supports a large change's direction, and not its size. The other quantities are unchecked. No measured shift was compared for In. No measured shift was compared for Na.", "limits": "There is no silicon channel, gate metal or fixed charge, and the layer was put at the interface by hand. The potentials have no explicit long-range electrostatics. PET-MAD's energies favour large dipoles more than r²SCAN's do, so it probably exaggerates differences between layers. The slab's free faces can set its gap. The melt's height is fixed by an assumed volume for each oxide, which the added thickness mostly repeats.", "note": "This is one small glass. Its step scatters from glass to glass by 0.6 to 1.2 V, depending on the layer, so only the mean of many is a prediction. A state's shares are as the DFT code divides it among the atoms, and another division would give other shares.", "zero_of_the_shifts": "The blank only adds HfO₂ to HfO₂, which should shift nothing, yet its vacuum step lies 0.26 ± 0.05 V from that of the stack with no layer, for an unknown cause. So the zero of these shifts is unsure by about that much, and those from the blank were mostly more negative than the measured ones.", "threshold_shift_of_all_cells_V": {"mean": -0.918, "standard_error": 0.085, "cells": 128, "mean_from_the_stack_with_no_layer": -0.653}, "r2SCAN": {"vacuum_step_hafnia_less_silica_eV": -1.346, "slab_gap_eV": 3.389, "highest_filled_state_shares": {"O": 0.94, "Si": 0.0, "Hf": 0.05, "Na": 0.0, "In": 0.0}, "lowest_empty_state_shares": {"O": 0.53, "Si": 0.03, "Hf": 0.1, "Na": 0.05, "In": 0.3}, "threshold_shift_V": 0.117, "largest_force_left_eV_per_angstrom": 0.099, "dopants": {"In": {"effective_coordination_number": 4.1, "oxygen_bond_angstrom": 2.078, "share_of_its_oxygens_on_Si": 0.29, "share_of_its_oxygens_on_Hf": 0.71}, "Na": {"effective_coordination_number": 3.7, "oxygen_bond_angstrom": 2.385, "share_of_its_oxygens_on_Si": 0.5, "share_of_its_oxygens_on_Hf": 0.58}}, "Si_O_Si_bridges": 43, "oxygens_on_one_Si": 10, "O_O_bonds": 0}, "structure_from_the_learned_potentials": {"cell_angstrom": [10.5, 10.5, 29.0], "elements": "O Si O O Si Si O O O O O Si O Si O Si O O Si O O O O Si Si O Si O Si O Si O O O Si Si O O Si O O O Si O Si O Si Si Si O O O Si Si O O O Si O O O O O O O Si O O O O O O O O O Hf Hf O O O O O O O O Hf O O O O O O O Hf O O O O O O Hf Hf O O O O Hf O Hf Hf O O O Hf Hf O O O O Hf O O O Hf O Hf O O O Hf Hf Hf O Hf O Hf O Hf Hf Hf Hf O O Hf O O Na In In In In O Na O O Na O O O Na", "tags": "1000001100100110001011011011110010101011100100010011000011100010000010102122111222221221122212122111122111111221111212211121222222222211112211111111111111111111", "positions_angstrom": [[8.53, 9.294, 9.792], [5.124, 1.172, 6.417], [5.323, 3.706, 8.755], [8.865, 1.651, 6.12], [7.66, 2.62, 6.639], [10.136, 1.412, 7.09], [5.68, 3.562, 12.7], [6.884, 10.204, 11.559], [8.237, 4.099, 6.386], [4.528, 6.225, 8.761], [7.8, 7.891, 12.026], [8.641, 9.618, 8.247], [7.549, 8.554, 5.395], [5.285, 10.118, 11.99], [3.535, 2.507, 11.581], [0.167, 6.698, 8.781], [8.772, 8.165, 7.545], [3.753, 8.69, 9.222], [2.986, 10.044, 9.703], [9.89, 0.076, 7.968], [9.387, 3.971, 10.313], [5.191, 1.001, 12.86], [0.75, 8.021, 7.985], [9.15, 5.476, 10.99], [8.233, 9.338, 11.374], [2.434, 0.303, 8.28], [6.663, 6.903, 11.302], [7.586, 5.766, 10.603], [2.563, 3.734, 11.163], [3.394, 4.646, 10.178], [5.025, 7.752, 8.805], [9.002, 6.321, 5.576], [6.023, 2.045, 10.543], [10.246, 2.674, 8.118], [0.419, 0.33, 11.476], [6.013, 2.256, 8.952], [1.053, 1.091, 12.726], [3.163, 4.462, 7.357], [10.359, 2.814, 9.754], [2.466, 4.69, 12.467], [5.649, 6.277, 12.409], [3.552, 1.296, 6.036], [1.809, 5.321, 7.055], [4.191, 10.469, 10.769], [9.44, 5.14, 6.605], [1.423, 5.681, 8.608], [2.34, 0.419, 6.671], [1.397, 6.719, 16.944], [8.935, 7.883, 5.936], [7.305, 10.165, 7.522], [9.657, 9.865, 12.007], [0.027, 3.234, 14.472], [4.047, 4.688, 8.749], [1.264, 8.144, 6.436], [5.156, 1.198, 8.055], [0.493, 4.634, 6.335], [6.033, 7.81, 10.086], [5.126, 2.285, 11.896], [10.062, 1.41, 10.532], [9.471, 5.82, 8.082], [0.996, 1.225, 6.265], [10.416, 8.448, 5.532], [9.358, 5.334, 12.555], [2.024, 6.709, 6.189], [6.22, 2.295, 5.927], [6.49, 9.203, 6.474], [7.465, 2.416, 8.243], [5.609, 8.139, 7.329], [10.162, 6.652, 10.326], [2.268, 9.375, 6.148], [1.322, 3.196, 10.328], [5.518, 10.246, 5.739], [4.43, 5.053, 23.555], [4.665, 5.898, 15.009], [6.915, 10.302, 21.787], [8.39, 3.302, 23.174], [9.701, 6.848, 19.399], [5.604, 8.501, 19.859], [0.852, 10.446, 18.084], [1.665, 3.299, 21.788], [4.432, 8.551, 23.552], [6.912, 3.303, 21.792], [9.637, 3.311, 21.587], [4.433, 1.552, 23.552], [2.982, 3.524, 18.015], [5.8, 5.053, 22.082], [4.39, 10.304, 21.595], [6.166, 10.325, 18.058], [8.16, 1.679, 16.507], [1.665, 6.799, 21.791], [1.99, 1.547, 23.602], [9.685, 1.554, 23.54], [1.784, 0.94, 16.004], [0.551, 5.05, 22.074], [10.497, 6.443, 17.684], [7.244, 8.554, 23.603], [1.99, 5.047, 23.604], [0.495, 1.63, 19.964], [3.314, 8.837, 18.736], [5.709, 1.648, 19.9], [1.85, 1.76, 18.206], [0.554, 8.548, 22.071], [4.386, 6.804, 21.596], [5.483, 6.751, 17.76], [5.134, 5.098, 19.817], [7.811, 6.612, 18.787], [7.045, 1.698, 18.088], [7.933, 4.846, 16.202], [6.892, 8.396, 17.878], [0.555, 1.548, 22.071], [7.245, 1.551, 23.602], [8.558, 1.307, 19.336], [3.648, 0.722, 17.714], [9.936, 10.271, 19.438], [4.4, 3.195, 19.44], [1.99, 8.55, 23.602], [0.274, 8.468, 20.006], [6.914, 6.802, 21.792], [1.667, 10.3, 21.786], [4.361, 4.88, 13.31], [5.671, 3.32, 17.754], [7.034, 8.108, 15.922], [9.683, 5.055, 23.548], [9.702, 3.206, 19.494], [9.685, 8.551, 23.543], [8.391, 6.8, 23.175], [4.385, 3.308, 21.597], [9.638, 6.803, 21.586], [7.243, 5.052, 23.605], [3.136, 3.298, 23.181], [8.391, 10.301, 23.172], [5.802, 1.552, 22.08], [9.641, 10.303, 21.586], [3.137, 10.298, 23.178], [8.755, 9.019, 18.362], [6.825, 5.073, 17.79], [1.282, 8.237, 16.402], [4.215, 7.017, 19.274], [3.137, 6.798, 23.181], [5.803, 8.553, 22.08], [4.461, 10.417, 19.381], [7.937, 3.746, 18.814], [0.015, 5.042, 19.97], [2.633, 9.691, 16.788], [4.023, 9.036, 15.725], [3.432, 3.488, 14.649], [0.725, 5.332, 13.725], [5.329, 7.96, 14.692], [1.793, 2.147, 14.35], [9.371, 3.304, 16.11], [3.338, 4.725, 16.349], [1.577, 10.047, 10.581], [9.877, 9.713, 16.265], [3.111, 1.62, 19.856], [0.195, 3.009, 17.748], [8.115, 6.226, 14.279], [4.975, 8.834, 12.866], [2.723, 6.374, 17.935], [1.605, 5.674, 15.73], [9.218, 2.947, 12.625]]}, "structure_after_r2SCAN": {"cell_angstrom": [10.5, 10.5, 29.0], "elements": "O Si O O Si Si O O O O O Si O Si O Si O O Si O O O O Si Si O Si O Si O Si O O O Si Si O O Si O O O Si O Si O Si Si Si O O O Si Si O O O Si O O O O O O O Si O O O O O O O O O Hf Hf O O O O O O O O Hf O O O O O O O Hf O O O O O O Hf Hf O O O O Hf O Hf Hf O O O Hf Hf O O O O Hf O O O Hf O Hf O O O Hf Hf Hf O Hf O Hf O Hf Hf Hf Hf O O Hf O O Na In In In In O Na O O Na O O O Na", "tags": "1000001100100110001011011011110010101011100100010011000011100010000010102122111222221221122212122111122111111221111212211121222222222211112211111111111111111111", "positions_angstrom": [[8.554, 9.286, 9.787], [5.124, 1.172, 6.417], [5.323, 3.706, 8.755], [8.865, 1.651, 6.12], [7.66, 2.62, 6.639], [10.136, 1.412, 7.09], [5.749, 3.554, 12.744], [6.871, 10.224, 11.495], [8.237, 4.099, 6.386], [4.528, 6.225, 8.761], [7.762, 7.892, 11.98], [8.641, 9.618, 8.247], [7.549, 8.554, 5.395], [5.258, 10.138, 11.888], [3.579, 2.594, 11.652], [0.167, 6.698, 8.781], [8.772, 8.165, 7.545], [3.753, 8.69, 9.222], [2.958, 10.035, 9.682], [9.89, 0.076, 7.968], [9.45, 3.998, 10.324], [5.197, 0.976, 12.83], [0.75, 8.021, 7.985], [9.111, 5.52, 10.921], [8.214, 9.345, 11.352], [2.434, 0.303, 8.28], [6.665, 6.905, 11.183], [7.59, 5.814, 10.411], [2.533, 3.716, 11.118], [3.388, 4.646, 10.174], [5.025, 7.752, 8.805], [9.002, 6.321, 5.576], [6.044, 2.072, 10.551], [10.246, 2.674, 8.118], [0.392, 0.325, 11.44], [6.013, 2.256, 8.952], [1.099, 1.073, 12.646], [3.163, 4.462, 7.357], [10.361, 2.797, 9.751], [2.336, 4.69, 12.383], [5.588, 6.228, 12.168], [3.552, 1.296, 6.036], [1.809, 5.321, 7.055], [4.162, 10.555, 10.694], [9.44, 5.14, 6.605], [1.423, 5.681, 8.608], [2.34, 0.419, 6.671], [1.227, 7.034, 16.575], [8.935, 7.883, 5.936], [7.305, 10.165, 7.522], [9.629, 9.869, 12.007], [-0.133, 3.401, 14.116], [4.047, 4.688, 8.749], [1.264, 8.144, 6.436], [5.156, 1.198, 8.055], [0.493, 4.634, 6.335], [6.076, 7.881, 10.015], [5.168, 2.3, 11.926], [10.008, 1.404, 10.514], [9.471, 5.82, 8.082], [0.996, 1.225, 6.265], [10.416, 8.448, 5.532], [9.151, 5.447, 12.494], [2.024, 6.709, 6.189], [6.22, 2.295, 5.927], [6.49, 9.203, 6.474], [7.465, 2.416, 8.243], [5.609, 8.139, 7.329], [10.173, 6.677, 10.323], [2.268, 9.375, 6.148], [1.378, 3.077, 10.238], [5.518, 10.246, 5.739], [4.201, 5.418, 23.174], [4.577, 6.043, 14.765], [6.686, 10.667, 21.407], [8.161, 3.667, 22.794], [9.507, 7.209, 19.008], [5.411, 8.857, 19.488], [0.686, 10.731, 17.781], [1.436, 3.664, 21.408], [4.203, 8.916, 23.171], [6.683, 3.668, 21.411], [9.408, 3.676, 21.206], [4.204, 1.917, 23.171], [2.702, 3.878, 17.753], [5.571, 5.418, 21.701], [4.161, 10.669, 21.214], [6.004, 10.684, 17.692], [7.905, 2.084, 16.068], [1.436, 7.164, 21.41], [1.761, 1.912, 23.221], [9.456, 1.919, 23.16], [1.549, 1.249, 15.762], [0.322, 5.414, 21.693], [10.304, 6.792, 17.287], [7.015, 8.918, 23.222], [1.76, 5.412, 23.223], [0.272, 1.993, 19.588], [3.127, 9.201, 18.385], [5.514, 2.025, 19.513], [1.632, 2.081, 17.851], [0.325, 8.913, 21.691], [4.157, 7.169, 21.216], [5.272, 7.122, 17.388], [4.943, 5.459, 19.452], [7.609, 6.948, 18.439], [6.825, 2.082, 17.664], [7.768, 5.202, 15.866], [6.719, 8.751, 17.557], [0.326, 1.913, 21.69], [7.016, 1.916, 23.221], [8.361, 1.654, 18.876], [3.478, 1.081, 17.348], [9.729, 10.617, 19.07], [4.18, 3.548, 19.087], [1.761, 8.915, 23.222], [0.071, 8.817, 19.641], [6.685, 7.167, 21.412], [1.438, 10.665, 21.405], [4.338, 4.894, 13.14], [5.403, 3.724, 17.354], [6.929, 8.375, 15.627], [9.454, 5.42, 23.167], [9.471, 3.559, 19.109], [9.456, 8.916, 23.162], [8.162, 7.165, 22.795], [4.156, 3.672, 21.216], [9.408, 7.168, 21.206], [7.014, 5.417, 23.224], [2.906, 3.663, 22.8], [8.162, 10.666, 22.792], [5.573, 1.916, 21.7], [9.412, 10.668, 21.206], [2.908, 10.663, 22.797], [8.587, 9.335, 18.0], [6.615, 5.44, 17.413], [1.135, 8.544, 16.002], [4.02, 7.369, 18.92], [2.908, 7.163, 22.8], [5.574, 8.918, 21.699], [4.283, 10.786, 19.006], [7.693, 4.07, 18.426], [-0.208, 5.398, 19.583], [2.465, 9.993, 16.48], [3.898, 9.334, 15.458], [3.366, 3.637, 14.529], [0.601, 5.528, 13.444], [5.157, 8.102, 14.558], [1.682, 2.417, 14.097], [9.193, 3.667, 15.725], [3.203, 5.011, 16.106], [1.538, 10.016, 10.542], [9.782, 10.104, 15.856], [2.917, 1.936, 19.502], [-0.028, 3.348, 17.375], [8.08, 6.68, 14.121], [4.912, 8.8, 12.651], [2.525, 6.729, 17.609], [1.482, 5.946, 15.406], [8.739, 3.089, 12.519]]}, "run_times": ["melt and quench of 2 cells with the learned potential PET-MAD, 64 runs (160 atoms): 1,886 to 6,805 s each on 4 vCPUs (AMD EPYC, Intel Xeon).", "r²SCAN relaxation, 128 runs (160 atoms): 115 to 591 s each on 16 vCPUs (AMD EPYC, Intel Xeon).", "HSE06 single point, 4 runs (160 atoms): 429 to 851 s each on 16 vCPUs (AMD EPYC, Intel Xeon)."]}